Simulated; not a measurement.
{"material": "amorphous Zn₄₉Sn₂₉Al₁₂Ga₁₀ oxide", "nominal_atomic_percent": {"Al": 5.0, "Ga": 4.17, "O": 58.33, "Sn": 12.08, "Zn": 20.42}, "how_its_cells_were_made": "The learned potential PET-MAD-S 1.6 cooled 6 melts of about 99 atoms (starting temperature 2800 to 3700 K) at 62 to 81 K/ps, with its pressure corrected to DFT's, to 45% of their starting temperature, and then to 300 K in a few ps. VASP, in r²SCAN+rVV10 without spin, then relaxed each glass's atoms and volume at 0 K. Springs kept the hot anions from pairing. So fast a quench leaves more disorder than a real glass has, and the composition may really crystallise or unmix.", "cell": "Number 2 of 6. One cell's values scatter about the glass's.", "atoms_in_the_cell": {"Al": 5, "Ga": 3, "O": 56, "Sn": 12, "Zn": 20}, "structure": {"method": "A learned potential's quench, last relaxed in r²SCAN+rVV10 by our DFT code.", "cubic_cell_side_angstrom": 10.598, "positions_angstrom": {"Al": [[5.33, 3.79, 0.06], [1.25, 1.68, 7.85], [3.53, 0.17, 6.13], [10.35, 5.53, 10.31], [2.85, 1.31, 3.12]], "Ga": [[7.27, 5.43, 6.08], [3.93, 5.01, 6.69], [0.74, 0.51, 1.18]], "O": [[1.89, 0.41, 6.68], [9.6, 8.53, 8.31], [6.61, 9.95, 1.71], [10.16, 7.42, 3.74], [8.07, 5.41, 7.85], [1.49, 5.29, 3.29], [5.64, 2.23, 9.87], [2.68, 2.18, 8.77], [2.01, 2.89, 3.1], [1.98, 8.71, 8.48], [1.44, 0.28, 2.91], [7.52, 6.8, 2.11], [0.0, 0.54, 8.38], [3.28, 3.58, 5.78], [5.84, 7.11, 7.27], [7.16, 9.86, 7.58], [2.43, 7.83, 0.51], [7.49, 1.98, 1.93], [3.23, 5.58, 8.3], [4.87, 8.03, 3.28], [8.59, 4.17, 5.68], [0.15, 5.88, 8.61], [4.45, 9.31, 5.98], [7.7, 2.07, 7.74], [4.67, 10.29, 9.72], [2.13, 0.35, 0.07], [1.1, 7.75, 6.3], [6.71, 1.45, 5.0], [9.48, 4.35, 2.79], [8.96, 10.16, 3.38], [8.06, 10.38, 10.17], [5.71, 4.2, 6.69], [1.07, 4.5, 0.16], [8.73, 4.81, 10.57], [0.56, 5.11, 5.61], [5.92, 4.99, 9.48], [4.08, 1.26, 1.85], [10.27, 9.59, 1.06], [3.62, 3.53, 0.27], [3.95, 5.39, 2.34], [7.51, 7.71, 9.79], [8.49, 7.14, 6.07], [5.13, 3.34, 3.71], [9.96, 9.92, 5.75], [10.16, 6.96, 0.71], [9.94, 1.67, 1.2], [0.47, 3.25, 7.79], [10.19, 2.15, 4.92], [6.25, 6.02, 4.67], [2.16, 7.93, 3.15], [3.73, 1.06, 4.61], [6.38, 4.41, 1.32], [4.77, 1.15, 7.0], [6.88, 8.8, 4.74], [3.49, 6.35, 5.43], [5.18, 7.26, 0.28]], "Sn": [[3.76, 1.47, 10.39], [8.9, 8.61, 4.71], [3.71, 7.3, 1.88], [1.39, 6.81, 4.62], [7.74, 7.91, 7.79], [9.93, 4.75, 7.16], [0.29, 3.77, 4.02], [7.09, 6.05, 0.3], [5.06, 2.53, 5.54], [0.55, 9.46, 7.33], [8.42, 0.27, 1.53], [5.12, 7.61, 5.26]], "Zn": [[1.73, 6.88, 8.03], [6.04, 0.83, 8.47], [0.82, 8.15, 1.73], [10.58, 0.43, 4.18], [9.36, 6.21, 2.42], [5.91, 5.05, 3.06], [2.13, 4.0, 9.23], [6.66, 8.41, 2.75], [9.43, 8.6, 10.22], [6.23, 9.35, 10.5], [6.99, 3.75, 8.33], [8.35, 2.21, 5.72], [2.96, 9.28, 9.96], [8.73, 3.31, 1.33], [3.31, 4.34, 3.94], [5.79, 1.76, 2.62], [8.71, 0.62, 8.57], [6.33, 10.36, 5.87], [4.81, 6.61, 9.0], [2.31, 4.32, 1.57]]}}, "density": {"method": "The volume that VASP's r²SCAN+rVV10 gave after the learned potential's quench.", "known_error": "It was 4% from the measured density (root mean square) in 45 oxide glasses and dense films.", "g_per_cm3": 5.54}, "thermal_conductivity": {"method": "Calculated by the harmonic theory of Allen and Feldman, in r²SCAN+rVV10 without spin, by our plane-wave PAW DFT code. That relaxed the cell's atoms again at its volume, to 0.003 eV/Å, and found its force constants by perturbation theory, at 500 eV and Γ. They were interpolated to 4×4×4 wavevectors, with the long-ranged forces of the Born charges. A mode's diffusivity sums its couplings to the others by the heat flux, and we gave that sum's delta function a Gaussian's standard deviation of 1.1 meV, which is four spacings of the lower half of the modes. The modes have Bose–Einstein statistics, and the structure is frozen at every temperature. Anharmonicity, the long free paths of sound waves, any electrons' heat and a film's interfaces are left out.", "known_error": "It usually reads low, and it failed its check on films. For about 55 bulk oxide glasses at room temperature, it gave a median 0.8 of the measured value, and 0.65 to 1.1 for eight in ten. About a quarter of those were measured as diffusivities, which we multiplied by our own heat capacities. For 19 oxide and nitride films the median was 0.8 too, but that range was 0.5 to 1.6, and it predicted the changes between one laboratory's films no better than assuming none. In–Zn and In–Ga–Zn oxides read 0.45 to 0.75, and no oxide of Hf or Zr could be checked. Other temperatures are nearly unchecked, and the cold values can be much lower still, as Si₃N₄'s was at 100 K.", "at_300_k_w_per_m_k": 0.754, "along_x_y_and_z_at_300_k_w_per_m_k": [0.767, 0.762, 0.733], "by_temperature_w_per_m_k": {"100 K": 0.432, "150 K": 0.563, "200 K": 0.651, "250 K": 0.712, "300 K": 0.754, "400 K": 0.806, "500 K": 0.834, "600 K": 0.851}}, "dielectric_response": {"method": "Perturbation theory in r²SCAN+rVV10 by our DFT code, on a shifted 2×2×2 mesh, with the ions' part from the harmonic modes at Γ. One soft mode can dominate that part in a cell.", "known_error": "These weren't themselves checked against measurements. In 356 oxide cells both constants were a median 2% above those of a method in VASP, whose static constant erred by about 25% against measured oxides. That one was 1.6 to 1.8 times too high for five of nine films with much La or Zr, and only 0.4 to 0.6 of the four highest measured constants, those of Nb₂O₅, SrTa₂O₆, LaLuO₃ and a bismuth borate.", "electronic_dielectric_constant": 3.86, "static_dielectric_constant": 12.8, "mean_born_charges_e": {"Al": 2.76, "Ga": 2.79, "O": -2.0, "Sn": 3.9, "Zn": 2.16}}, "run_times": ["r²SCAN+rVV10 relaxation, perturbation theory with a field and Allen–Feldman sums in our DFT code (96 atoms): 537 s on 16 vCPUs (AMD EPYC)."]}